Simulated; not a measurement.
{"formula": "Sr3Ge2Si2", "space_group": "Immm", "property": "electric field gradients and quadrupole couplings", "method": {"name": "r²SCAN", "program": "dft", "known_error": "In our tests on 74 crystals, 83 quadrupole couplings of various elements lay typically 10% from the measured ones, and within 25% four times in five, though small ones can be far off."}, "notes": ["The gradients are for atoms at rest. Vzz is the tensor's principal value of largest size. A coupling is the size of eQVzz/h, for the isotope's tabulated quadrupole moment Q (Stone, IAEA, INDC(NDS)-0833, 2021). A site's number counts its element's sites in the structure's order."], "caution": "Some of these results are doubtful; see the notes after them.", "values": {"sites": {"Sr1": {"Vzz_1e21_V_per_m2": -1.26, "asymmetry": 0.98, "isotope": "87Sr", "quadrupole_coupling_size_MHz": 9.28, "highest_NQR_line_MHz": 1.42}, "Sr2": {"Vzz_1e21_V_per_m2": -1.1, "asymmetry": 1.0, "isotope": "87Sr", "quadrupole_coupling_size_MHz": 8.15, "highest_NQR_line_MHz": 1.24}, "Ge": {"Vzz_1e21_V_per_m2": -10.4, "asymmetry": 0.37, "Vzz_axis": "along b", "isotope": "73Ge", "quadrupole_coupling_size_MHz": 49.2, "highest_NQR_line_MHz": 8.12}, "Si": {"Vzz_1e21_V_per_m2": -3.92, "asymmetry": 0.17}}}, "structure": {"cell": {"a": 4.098, "b": 4.798, "c": 18.644}, "sites": [["Sr", "2a", 0, 0, 0], ["Sr", "4j", 0.5, 0, 0.1818], ["Ge", "4j", 0.5, 0, 0.3595], ["Si", "4i", 0, 0, 0.4353]], "relaxed_in": "r²SCAN", "starting_structure": "a calculated one from the Open Quantum Materials Database"}, "ground_state": {"method": "r²SCAN", "program": "dft", "energy_above_hull_meV_per_atom": 37, "magnetic_order": "none"}, "notes_on_the_results": {"notes": ["By Löwdin's projections, Ge's p orbital along the axis of Vzz holds 1.18 electrons, and the two across it 0.91 each on average. These counts move charge from anions to cations, so they compare only between sites with like neighbours, and to about 0.03 electron. In our tests such counts followed large changes of a gradient, but not always those of about 10%.", "At Sr1, Sr2 and Si, a coarser mesh of k-points may change the gradient by up to a quarter, or by 0.04 × 10²¹ V/m² where it is small.", "Where the asymmetry is near 1, Vzz's sign and axis say little."]}, "run_times": {"this_property": ["r²SCAN single point with electric field gradients, 2 runs (7 atoms): 8 s (1,024 k-points) and 17 s (2,160 k-points) on 16 vCPUs (AMD EPYC).", "r²SCAN single point (7 atoms, 512 k-points): 25 s on 4 vCPUs (AMD EPYC).", "Together these used 8.3 vCPU-minutes."]}}